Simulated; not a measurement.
{"fragment": "HCOO", "formula": "CHO2", "covered_by": "PF3*, 4 in the cell, or 3.6 a nm²", "face": "Mo(110)", "about": "Part of a network of reactions for the thermal atomic layer deposition of Mo on itself. The slab was cut from the crystal at rev-vdW-DF2's lattice (a = 3.149 Å), and is 6.7 Å thick, with its lowest 50% of atoms held. In rev-vdW-DF2's tests of this slab with Cl, CO and an adatom, a finer k-mesh than the energies' moved an energy of adsorption by up to 0.03 eV (1.5%), a wider cell (where the site was the same) by 0.02 eV (0.8%), and more held layers by 0.02 eV (0.9%), where the percentages are of those energies' mean size. ", "method": "Plane-wave PAW DFT in our DFT code. rev-vdW-DF2 made the structures and vibrations, from starts that learned potentials proposed, and r²SCAN+rVV10, optB88-vdW and RPBE are single points on those structures. optB88-vdW is close kin to rev-vdW-DF2, so their agreement shows little. RPBE has no dispersion, so it binds large fragments too weakly, to the slab and to each other. A star marks what is adsorbed. Energies are electronic, with no zero-point energy unless they say so. PET-MAD ran with D3 dispersion. The slab is Mo64, with its lowest 32 atoms held, in a cell of 1.12 nm² by 22.5 Å, with a dipole correction. Its k-mesh is 2×2 shifted for structures and 3×3 for energies, which are extrapolated from a Gaussian smearing of 0.2 eV. Each energy had a search for lower electronic states. rev-vdW-DF2's also tested for a magnet, and the other methods have spin only where it found one. In a bond or a structure the slab's atoms are marked (s) and the layer's (l), and z is from the slab's highest atom under the layer alone. Atoms count as bonded within 1.22 times the sum of their covalent radii plus 0.1 Å, and hollows of different stacking aren't told apart. Wavenumbers are with the slab held still, so by the reduced mass the stretch of a bond to one of its atoms is too low, by up to about half where that atom is much the lighter. The layer is held still too, so the stretch of a heavy atom's bond to one of its light atoms can be several times too low. The layer's copies are spectators, and whatever the equation names is added to them. Every structure has that same count, which stay whole on the slab but are arranged anew, and its energy is taken against the layer alone, as its own search arranged it, which needn't be the lowest way. What is added can squeeze the spectators into the rest of a small cell, which can cost more than on a wide face at this coverage. Only a metal atom that is added, bare or in a complex, may bond to spectators, and not if one of its ligands is their like. Any other bond to one counts as another species, and so as another step. Whether such a layer would form, or last at a process's temperature, isn't tested here.", "the_layer_alone_in_rev-vdW-DF2": {"copies_by_their_bonds": {"P to 2 Mo": 4}}, "known_errors": ["Against 9 binding energies of H, O and small molecules on Ru, Rh and Ir, derived from measurements, the mean absolute error was 0.33 eV (29% of the mean size) in rev-vdW-DF2, 0.49 (43%) in r²SCAN+rVV10, 0.33 (29%) in optB88-vdW and 0.29 (25%) in RPBE. In rev-vdW-DF2, all of them were too strong. RPBE's error is mostly that of NH₃ and two alkanes, which it binds too weakly or not at all. In rev-vdW-DF2, 7 differences between them of over 0.2 eV (0.61 on average) were 25% off, and 100% had the right sign. So rev-vdW-DF2 missed our pass mark (0.2 eV and 25%, with differences under 50% off and 85% right in sign). Trends between faces are barely tested. No measured case had a halogen, a precursor or a large ligand, or was on Mo or a compound.", "That check is of clean faces. Among spectators only two values were checked, water's binding among O on Ru and CO's barrier to burning among O on Rh (with 0.44 of a layer, against the measured 0.5), and the mean absolute error was 0.18 eV (20% of the mean size) in rev-vdW-DF2, 0.33 (37%) in r²SCAN+rVV10, 0.18 (21%) in optB88-vdW and 0.27 (30%) in RPBE. These are too few for a pass.", "A lower arrangement may exist. A fragment that is no step's reactant has seldom had such a start.", "Of 161 random states and tops on covered faces, a search twice as long from another seed found one lower by over 0.1 eV for 29 (18%), by 1.12 eV at most, and only a higher one for 25. It found one for 1 of the 2 that had none.", "In 14 random cases with no spin in the narrower cells, VASP's r²SCAN+rVV10 gave the saddles' heights over their two ends within 0.008 eV of this program's on average (1.0% of their mean size), and 0.04 eV at worst."], "search": "The learned potential PET-MAD relaxed 72 starts, and then 32 changes to the lowest. Another learned potential relaxed the lowest again. DFT relaxed 5 of the proposed structures.", "reaction": "2 H2O(g) + CH4(g) → HCOO* + 3.5 H2(g)", "its_energy_eV": {"covered": {"rev-vdW-DF2": -0.28, "r²SCAN+rVV10": -0.15, "optB88-vdW": -0.4, "RPBE": 0.88, "range": "1.28 eV, 299% of their mean size (0.25 eV without RPBE)", "signs": "differ, but only by RPBE's"}, "clean": {"rev-vdW-DF2": -0.16, "r²SCAN+rVV10": -0.11, "optB88-vdW": -0.26, "RPBE": 0.98}}, "rise_from_the_clean_face_eV": {"rev-vdW-DF2": -0.12, "r²SCAN+rVV10": -0.04, "optB88-vdW": -0.14, "RPBE": -0.1, "range": "0.10 eV, of values near zero (0.10 eV without RPBE)", "signs": "agree"}, "in_rev-vdW-DF2": {"bonded": "O to 2 Mo (×2); C to 2 Mo", "bonded_on_the_clean_face": "O to 2 Mo (×2); C to 2 Mo", "bonds_to_the_slab_Å": {"O1–Mo(s)": [2.14, 2.17], "C2–Mo(s)": [2.28, 2.62], "O4–Mo(s)": [2.14, 2.18]}, "own_bonds_Å": {"O1–C2": 1.36, "C2–H3": 1.1, "C2–O4": 1.37}, "bader_charge_e": -1.19, "bader_charges_e": {"O1": -1.09, "C2": 0.88, "H3": 0.11, "O4": -1.09}, "work_function_eV": {"the_layer_alone": 5.43, "with_it": 5.55}, "wavenumbers_cm-1": "149 227 259 332 391 473 603 801 1052 1092 1283 3030", "to_the_nearest_spectators_Å": ["H3–F(l) 2.62", "O4–F(l) 2.97", "O1–P(l) 3.72"], "structure_Å": "O1 0.00 0.00 1.64; C2 -0.96 0.93 1.89; H3 -1.54 0.75 2.81; O4 -0.66 2.24 1.64; Mo(s) -1.32 -0.25 -0.03; Mo(s) 1.44 -0.20 0.03; Mo(s) -2.09 2.43 0.06; Mo(s) 0.67 2.40 -0.08; F(l) -4.15 0.62 2.87; F(l) 0.08 5.00 2.46; P(l) -0.82 -3.59 2.16"}, "run_times": ["a search for a fragment's layers with the learned potential PET-MAD (100 atoms): 1,724 s on 16 vCPUs (AMD EPYC).", "anneals by molecular dynamics, and relaxations with a learned potential, and not DFT (80 atoms): 136 s on one shared H100.", "relaxations with a learned potential, and not DFT, 2 runs (80 to 84 atoms): 2 s each on one shared H100.", "rev-vdW-DF2 relaxation of a slab in our DFT code, 9 runs (80 to 84 atoms): 116 to 380 s each on 16 vCPUs (AMD EPYC, Intel Xeon).", "rev-vdW-DF2 single point on a slab in our DFT code, with a search for lower electronic states, 3 runs (80 to 84 atoms): 33 to 267 s each on 16 vCPUs (AMD EPYC).", "a search for a fragment's poses with the learned potential PET-MAD (68 atoms): 319 s on 16 vCPUs (AMD EPYC).", "a search for a fragment's poses among spectators with the learned potential PET-MAD (84 atoms): 482 s on 16 vCPUs (Intel Xeon).", "r²SCAN+rVV10 single point on a slab in our DFT code, with a search for lower electronic states, 2 runs (80 to 84 atoms): 118 to 217 s each on 16 vCPUs (AMD EPYC).", "optB88-vdW single point on a slab in our DFT code, with a search for lower electronic states, 2 runs (80 to 84 atoms): 39 to 48 s each on 16 vCPUs (AMD EPYC).", "RPBE single point on a slab in our DFT code, with a search for lower electronic states, 2 runs (80 to 84 atoms): 34 to 79 s each on 16 vCPUs (AMD EPYC, Intel Xeon).", "rev-vdW-DF2 force constants of an adsorbate by finite differences in our DFT code (84 atoms): 392 s on 16 vCPUs (AMD EPYC)."]}